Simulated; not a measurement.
{"series": "Capture at the levels of N_O–Ti_Hf in monoclinic HfO₂", "what_changes": "the charge", "about": "These values are gathered from the members' own records, and the series may have further members that aren't given here. A pair of members is compared in the methods that have both. The methods disagree on it if two put it in opposite orders, each by more than any stated margin, and it's otherwise too close to tell if one is within that margin. Signs are counted likewise. A percentage is null where the mean size is within the margin. Agreement between methods doesn't show that they're right.", "quantities": [{"quantity": "the level above the valence band, in eV", "methods_and_checks": ["DFT, in supercells of 120 to 224 sites, with the screened hybrid HSE06, r²SCAN with 1/ε∞ of exact exchange (DD-r²SCAN), the middle-range hybrid HISS and plain r²SCAN. Each has its own band edges and its own curves, along the line between the two charges' minima. A small v is a vacancy. HSE06's levels passed their lab check, missing 55 measured ones, mostly in Si, Ge and GaN, by 0.13 eV on average (10% of the gap), while HISS's and r²SCAN's failed it. HSE06's differences within a host missed by 0.14 eV, nearly their own mean size, its only three in oxides were about 0.4 eV too shallow, and no gate oxide or silicon nitride was checked."], "members": [{"member": "(+3/+2)", "note": "It lies on site 2 of O's 2 kinds (3 Hf at a mean 2.08 Å in the crystal). Its own record has further notes. In N_O–Ti_Hf(+3), N has left its site.", "HSE06": 1.73, "DD-r²SCAN": 1.93, "HISS": 2.18, "r²SCAN": 0.74}, {"member": "(-1/-2)", "note": "It lies on site 1 of O's 2 kinds (4 Hf at a mean 2.20 Å in the crystal). Its own record has further notes.", "HSE06": 4.29, "DD-r²SCAN": 4.61, "HISS": 4.5, "r²SCAN": 3.83}, {"member": "(-2/-3)", "note": "It lies on site 1 of O's 2 kinds (4 Hf at a mean 2.20 Å in the crystal). Its own record has further notes. It's outside the gap in r²SCAN.", "HSE06": 5.62, "DD-r²SCAN": 5.99, "HISS": 6.22, "r²SCAN": 4.71}], "agreement": {"margin": 0.03, "all methods": {"on_each_member's_sign": {"disagree": 0}, "on_each_pair's_order": {"disagree": 0}}, "DD-r²SCAN against HSE06": {"on_each_member's_sign": {"disagree": 0}, "on_each_pair's_order": {"disagree": 0}, "mean_difference": 0.297, "mean_absolute_difference_as_percent_of_the_mean_size": 7.6, "mean_absolute_difference_in_changes_between_members_as_percent_of_their_mean_size": 4.4}, "HISS against HSE06": {"on_each_member's_sign": {"disagree": 0}, "on_each_pair's_order": {"disagree": 0}, "mean_difference": 0.42, "mean_absolute_difference_as_percent_of_the_mean_size": 10.8, "mean_absolute_difference_in_changes_between_members_as_percent_of_their_mean_size": 10.0}, "r²SCAN against HSE06": {"on_each_member's_sign": {"disagree": 0}, "on_each_pair's_order": {"disagree": 0}, "mean_difference": -0.787, "mean_absolute_difference_as_percent_of_the_mean_size": 20.3, "mean_absolute_difference_in_changes_between_members_as_percent_of_their_mean_size": 13.6}}}, {"quantity": "the mean of the two charges' relaxation energies, in eV", "methods_and_checks": ["DFT, in supercells of 120 to 224 sites, with the screened hybrid HSE06, r²SCAN with 1/ε∞ of exact exchange (DD-r²SCAN), the middle-range hybrid HISS and plain r²SCAN. Each has its own band edges and its own curves, along the line between the two charges' minima. A small v is a vacancy. These missed their lab check: 20 in HSE06, mostly in GaN, were too large by 0.17 eV on average (53% of their mean), as an offset and not a factor, though changes within a host were good to 28%."], "members": [{"member": "(+3/+2)", "note": "It lies on site 2 of O's 2 kinds (3 Hf at a mean 2.08 Å in the crystal). Its own record has further notes. In N_O–Ti_Hf(+3), N has left its site.", "HSE06": 2.5, "DD-r²SCAN": 2.6, "HISS": 2.59, "r²SCAN": 2.34}, {"member": "(-1/-2)", "note": "It lies on site 1 of O's 2 kinds (4 Hf at a mean 2.20 Å in the crystal). Its own record has further notes.", "HSE06": 1.01, "DD-r²SCAN": 1.06, "HISS": 1.13, "r²SCAN": 0.86}, {"member": "(-2/-3)", "note": "It lies on site 1 of O's 2 kinds (4 Hf at a mean 2.20 Å in the crystal). Its own record has further notes. r²SCAN's rests on an extended curve.", "HSE06": 0.8, "DD-r²SCAN": 0.87, "HISS": 0.94, "r²SCAN": 0.61}], "agreement": {"margin": 0.03, "all methods": {"on_each_member's_sign": {"disagree": 0}, "on_each_pair's_order": {"disagree": 0}}, "DD-r²SCAN against HSE06": {"on_each_member's_sign": {"disagree": 0}, "on_each_pair's_order": {"disagree": 0}, "mean_difference": 0.0733, "mean_absolute_difference_as_percent_of_the_mean_size": 5.1, "mean_absolute_difference_in_changes_between_members_as_percent_of_their_mean_size": 2.9}, "HISS against HSE06": {"on_each_member's_sign": {"disagree": 0}, "on_each_pair's_order": {"disagree": 0}, "mean_difference": 0.117, "mean_absolute_difference_as_percent_of_the_mean_size": 8.1, "mean_absolute_difference_in_changes_between_members_as_percent_of_their_mean_size": 2.9}, "r²SCAN against HSE06": {"on_each_member's_sign": {"disagree": 0}, "on_each_pair's_order": {"disagree": 0}, "mean_difference": -0.167, "mean_absolute_difference_as_percent_of_the_mean_size": 11.6, "mean_absolute_difference_in_changes_between_members_as_percent_of_their_mean_size": 2.4}}}, {"quantity": "the classical barrier to capturing an electron, in eV, where the level is in the gap and the curves give one under 2.5", "methods_and_checks": ["DFT, in supercells of 120 to 224 sites, with the screened hybrid HSE06, r²SCAN with 1/ε∞ of exact exchange (DD-r²SCAN), the middle-range hybrid HISS and plain r²SCAN. Each has its own band edges and its own curves, along the line between the two charges' minima. A small v is a vacancy. These missed their lab check: half of 16 in HSE06 were 0.12 to 2.3 eV where the measured activation energy is under 0.09, so a high one doesn't show that the real capture is slow."], "members": [{"member": "(+3/+2)", "note": "It lies on site 2 of O's 2 kinds (3 Hf at a mean 2.08 Å in the crystal). Its own record has further notes. In N_O–Ti_Hf(+3), N has left its site. HSE06's, HISS's and r²SCAN's rest on an extended curve.", "HSE06": 0.04, "HISS": 0.05, "r²SCAN": 0.02}, {"member": "(-1/-2)", "note": "It lies on site 1 of O's 2 kinds (4 Hf at a mean 2.20 Å in the crystal). Its own record has further notes.", "HSE06": 0.04, "r²SCAN": 0.0}, {"member": "(-2/-3)", "note": "It lies on site 1 of O's 2 kinds (4 Hf at a mean 2.20 Å in the crystal). Its own record has further notes.", "DD-r²SCAN": 0.02, "HISS": 0.09}]}]}